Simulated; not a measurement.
{"formula": "IrGe", "space_group": "Pnma", "property": "orbital make-up of the electronic states", "method": {"name": "r²SCAN, with Löwdin's projections of the states", "program": "our DFT code", "known_error": "In our tests on 61 crystals, our DFT code and VASP agreed within 0.05 eV on a centre and 1 point on a share nine times in ten, but another choice of orbitals often changes a share by 10 to 60% of itself, and typically moves a centre by 0.1 eV, or by 0.3 for an early metal's d and 0.7 for a metal's p."}, "notes": ["Our DFT code projects the states on free atoms' orbitals, made orthogonal by Löwdin's method, and our own script averages over energy, so counts and shares are approximate.", "A shell's centre is the mean energy of the middle 80% of its filled states, over all its element's atoms, and its marks are the means around their 10% and 90% points. Its count includes its share of the bonds, so a formally empty shell has one too.", "Energies are from the Fermi level, and states are counted down to −12 eV, or −17 for Ge 4s and Ge 4p. A shell may have gaps between its marks, so its centre is a mean and needn't be a level. Weight in a distant band can pull a mark far out, and the centre too.", "Densities of states are of both spins, and are converged to about 5%, except beside narrow peaks and in dips. Those at the Fermi level are averaged over about 0.1 eV, so beside a steep edge they take in its tail.", "The rest of the states lies in shells that aren't named, such as most elements' outer s, or in no orbital, as between the atoms. Most metals' empty p shells aren't projected on, so their neighbours' counts and shares take in part of that weight.", "These states are calculated without spin–orbit coupling, which would split Ir 5d."], "caution": "The crystal's structure or ground state is in some doubt; see the notes after the results.", "structure": {"cell": {"a": 5.573, "b": 3.562, "c": 6.294}, "sites": [["Ir", "4c", 0.0014, 0.25, 0.2093], ["Ge", "4c", 0.193, 0.25, 0.5772]], "relaxed_in": "r²SCAN", "starting_structure": "a measured one from the Crystallography Open Database"}, "values": {"filled_shells": {"Ir 5d": {"electrons_per_atom": 8.1, "centre_eV": -2.95, "lower_mark_eV": -5.8, "upper_mark_eV": -0.8}, "Ge 4s": {"electrons_per_atom": 1.4, "centre_eV": -9.38, "lower_mark_eV": -11.5, "upper_mark_eV": -4.3}, "Ge 4p": {"electrons_per_atom": 2.7, "centre_eV": -4.26, "lower_mark_eV": -7.8, "upper_mark_eV": -1.3}}, "states_at_the_fermi_level_per_eV_per_atom": 0.51, "mean_states_per_eV_per_atom_in_ranges_from_the_fermi_level": {"−1.5 to 0 eV": 0.79, "−0.3 to 0 eV": 0.6, "0 to 0.3 eV": 0.43, "0 to 1.5 eV": 0.21}, "shares_at_the_fermi_level_percent": {"Ir 5d": 59, "Ge 4p": 30, "Ge 4s": 5, "the rest": 6}, "states_at_the_fermi_level_per_eV_per_atom_of_its_element": {"Ir 5d": 0.61, "Ge 4s": 0.055, "Ge 4p": 0.3}}, "ground_state": {"method": "r²SCAN", "program": "our DFT code", "energy_above_hull_meV_per_atom": 0, "magnetic_order": "none"}, "notes_on_the_results": {"notes": ["Within 1.5 eV of the Fermi level the density of states, per eV and atom and averaged over about 0.1 eV, is highest (1.13) at −1.05 eV. Within 1.5 eV of the Fermi level it is lowest (0.13) at +1.05 eV.", "The remaining notes are on the crystal's structure and ground state.", "Learned potentials relaxed some other structures of this formula and put them higher, and DFT didn't calculate them, so one may still be lower."]}, "run_times": {"this_property": ["Our DFT code, r²SCAN single point with density of states (8 atoms, 420 k-points, 2,376-point k-mesh for the density of states): 18 s on 16 vCPUs (AMD EPYC)."]}}